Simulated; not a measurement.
{"formula": "ThNi5", "space_group": "P6/mmm", "property": "vacancy", "of": {"defect": "Th vacancy", "charge": 0}, "method": {"name": "r²SCAN supercell, relaxed in a fixed cell", "program": "dft", "known_error": "In 25 pure metals the vacancy's energy was 0.3 eV from the measured one on average and up to 1.1 eV off; no alloy or metallic compound was checked, and of magnetic compounds only two oxides, whose O vacancies were 0.3 and 0.9 eV too high."}, "notes": ["Those differ slightly, which adds to the error of any difference between the runs, and can by itself fail a check.", "It is in a ferromagnetic supercell of 48 atoms that repeats every 9.3 Å.", "In the compound the chemical potential of Th is at most its element's, and wherever it is lower, the vacancy costs less by as much.", "The values leave out spin–orbit coupling."], "caution": "The crystal's structure or ground state is in some doubt; see the notes after the results.", "structure": {"cell": {"a": 4.905, "c": 3.951}, "sites": [["Th", "1a", 0, 0, 0], ["Ni", "2c", "1/3", "2/3", 0], ["Ni", "3g", 0.5, 0, 0.5]], "relaxed_in": "r²SCAN", "starting_structure": "a measured one from the Crystallography Open Database"}, "values": {"formation_energy_with_its_atom_put_in_its_element_eV": 5.32, "the_same_with_no_atom_moved_eV": 5.63, "element_as": "fcc Th (space group Fm-3m)", "change_of_net_moment_muB": 2.1}, "ground_state": {"method": "r²SCAN", "program": "dft", "energy_above_hull_meV_per_atom": 0, "magnetic_order": "ferromagnetic"}, "notes_on_the_results": {"notes": ["Relaxing moves the nearest atoms: 18 Ni by between 0.17 Å inwards and 0.02 Å outwards.", "A learned potential (PET-OMat) gave DFT its first guess, and found no other low minimum by pushing the atoms around this vacancy.", "The remaining notes are on the crystal's structure and ground state.", "DFT often gives a metal weak moments that the real one lacks, so this one's may not be real."]}, "run_times": {"this_property": ["The learned potential PET-OMat, relaxations of a supercell with a vacancy (47 atoms, 1 defect position): 32 s on 16 vCPUs (AMD EPYC).", "r²SCAN relaxation in a fixed cell, 2 runs (3×3×3 k-mesh, spin-polarised): 4.3 min (48 atoms, 5 steps) and 5.7 min (47 atoms, 4 steps) on 4 vCPUs (Intel Xeon).", "r²SCAN single point (6 atoms, 1,920 k-points, spin-polarised): 12 min on 4 vCPUs (Intel Xeon 6975P-C).", "r²SCAN single point, 2 runs (spin-polarised): 7 s (6 atoms, 216 k-points) and 2.3 min (47 atoms, 3×3×3 k-mesh) on 4 vCPUs.", "r²SCAN single point (47 atoms, 240 k-points, spin-polarised): 5.1 min on 16 vCPUs (Intel Xeon).", "Together these used 3.1 vCPU-hours.", "Its runs, timed or not, include those on the perfect crystal, but not any shared ones behind its element's energy."]}}